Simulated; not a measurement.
{"formula": "Ba2Pt", "space_group": "R-3m", "property": "electric field gradients and quadrupole couplings", "method": {"name": "r²SCAN+rVV10", "program": "dft", "known_error": "In our tests on 74 crystals, 83 quadrupole couplings of various elements lay typically 10% from the measured ones, and within 25% four times in five, though small ones can be far off."}, "notes": ["The gradients are for atoms at rest. Vzz is the tensor's principal value of largest size. A coupling is the size of eQVzz/h, for the isotope's tabulated quadrupole moment Q (Stone, IAEA, INDC(NDS)-0833, 2021).", "Spin–orbit coupling is left out, which can move the gradients at and beside Pt. In our tests it moved some heavy elements' by next to nothing, and Bi's in Bi₂Se₃ by over half."], "caution": "The crystal's structure or ground state is in some doubt; see the notes after the results.", "values": {"sites": {"Ba": {"Vzz_1e21_V_per_m2": 0.46, "asymmetry": 0.0, "Vzz_axis": "along c", "isotope": "137Ba", "quadrupole_coupling_size_MHz": 2.65, "highest_NQR_line_MHz": 1.33}, "Pt": {"Vzz_1e21_V_per_m2": null}}}, "structure": {"cell": {"a": 4.553, "c": 22.26}, "sites": [["Ba", "6c", 0, 0, 0.2582], ["Pt", "3a", 0, 0, 0]], "relaxed_in": "r²SCAN+rVV10", "starting_structure": "a calculated one from the Materials Cloud three-dimensional crystals database, as copied in the data set Massive Atomic Diversity"}, "ground_state": {"method": "r²SCAN+rVV10", "program": "dft", "energy_above_hull_meV_per_atom": 0, "magnetic_order": "none"}, "notes_on_the_results": {"notes": ["In 10²¹ V/m², Vzz comes out as −2.97 (asymmetry 0.00) at Pt. That isn't given as a value, since it's what is left of large parts that cancel, on which our codes have disagreed.", "The remaining notes are on the crystal's structure and ground state.", "Only estimates put some other structures of this formula higher, so one may still be lower. They rest partly on a stored DFT result in the DFT code's r²SCAN, shifted by a fit to the scale of the DFT code's r²SCAN+rVV10, and partly on a structure that a learned potential relaxed, and DFT didn't."]}, "run_times": {"this_property": ["r²SCAN+rVV10 single point with electric field gradients, 2 runs (3 atoms): 9 s (2,916 k-points) and 23 s (8,000 k-points) on 16 vCPUs (AMD EPYC)."]}}